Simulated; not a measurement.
{"formula": "PbGa2S4", "space_group": "Fddd", "property": "effective masses", "method": {"name": "r²SCAN without spin–orbit coupling or phonons, as the bare bands' conductivity masses, averaged over each edge's carriers at 300 K", "program": "The DFT code and BoltzTraP2 26.3.1", "known_error": "Without spin–orbit coupling, masses in compounds of Tl, Pb, Bi, Po or At can be far off, and in our tests on two lead chalcogenides were about four times the measured ones or more."}, "notes": ["A carrier's mass is the harmonic mean over directions.", "The distance to the next band is the least at one k-point, among the states within 0.1 eV of the edge.", "Spin–orbit coupling on its heavy atoms can change the masses markedly.", "Coordinates of k are in the reciprocal axes of the conventional cell.", "The remaining notes are on the crystal's structure and ground state.", "The gap in r²SCAN is typically 20 to 30% too narrow, by our tests.", "With spin–orbit coupling a gap in r²SCAN is usually too narrow, so it needn't be nearer the real one than the gap without."], "caution": "The crystal's structure or ground state is in some doubt; see the notes after the results.", "structure": {"origin_choice": 2, "cell": {"a": 12.223, "b": 20.526, "c": 20.923}, "sites": [["Pb", "8a", 0.125, 0.125, 0.125], ["Pb", "8b", 0.125, 0.125, 0.625], ["Pb", "16g", 0.125, 0.125, 0.3728], ["Ga", "32h", 0.0858, 0.3039, 0.2499], ["Ga", "32h", 0.1236, 0.2626, 0.7504], ["S", "32h", 0.0008, -0.0001, 0.9176], ["S", "32h", 0.001, 0.2503, 0.6679], ["S", "32h", 0.005, 0.3449, 0.4992], ["S", "32h", 0.0152, 0.0778, 0.7509]], "relaxed_in": "r²SCAN", "starting_structure": "a calculated one from the Materials Project"}, "values": {"electron_mass_mₑ": 0.76, "electron_masses_by_direction_mₑ": {"along c": 0.43, "along b": 1.0, "along a": 1.6}, "electron_density_of_states_mass_mₑ": 2.1, "effective_density_of_conduction_states_at_300_K_per_cm3": 7.6e+19, "conduction_bottom_at": "near k = (0.53, 0.67, 0)", "distance_to_the_next_conduction_band_eV": 0.0, "hole_mass_mₑ": 1.1, "hole_masses_by_direction_mₑ": {"along c": 0.59, "along b": 1.4, "along a": 2.4}, "hole_density_of_states_mass_mₑ": 1.7, "effective_density_of_valence_states_at_300_K_per_cm3": 5.8e+19, "valence_top_at": "near k = (0.38, 0, 0)", "distance_to_the_next_valence_band_eV": 0.0}, "ground_state": {"method": "r²SCAN", "program": "dft", "energy_above_hull_meV_per_atom": 0, "magnetic_order": "none"}, "notes_on_the_results": {"notes": ["The remaining notes are on the crystal's structure and ground state.", "Learned potentials relaxed some other structures of this formula and put them higher, and DFT didn't calculate them, so one may still be lower.", "The ground state's band edges weren't searched for again with spin–orbit coupling, so its gap with that may be too wide."]}, "run_times": {"this_property": ["r²SCAN single point with band energies, 7 runs (56 atoms, 2×2×2 k-mesh): from 10 s (bands at 2 k-points) to 6.3 min (bands at 320 k-points) on 16 vCPUs, summing to 19 min.", "BoltzTraP2, band interpolation and Boltzmann transport (56 atoms, 17 bands, 562 irreducible k-points): 8 s on 4 vCPUs (AMD EPYC).", "Together these used 5.1 vCPU-hours."]}}